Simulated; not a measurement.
{"series": "Core levels of the products of the adsorption of SiH2(NHtBu)2 on the close-packed faces of bare metals", "what_changes": "the metal", "about": "These values are gathered from the members' own records, and the series may have further members that aren't given here. A pair of members is compared in the methods that have both. The methods disagree on it if two put it in opposite orders, each by more than any stated margin, and it's otherwise too close to tell if one is within that margin. Signs are counted likewise. A percentage is null where the mean size is within the margin. Agreement between methods doesn't show that they're right.", "quantities": [{"quantity": "Si 2p3/2 binding energy from the Fermi level, in eV", "methods_and_checks": ["Plane-wave PAW DFT in VASP 6.6.1, as the difference of total energies with and without a core hole, corrected on a surface for the hole's periodic images. Each functional takes the same structure, which r²SCAN+rVV10 in our DFT code relaxed, mostly from a learned potential's proposal. Each element's binding energies are tied to one measured line, so the functionals' agreement on their size shows little, and it's their changes between members that test them. The runs have a frozen core, and on our test molecules r²SCAN's 2p shifts of Al, Si, P and S were on average 6 to 7% larger than all-electron PySCF's, by up to 0.6 eV, and some metals' were off by as large a share or more. A small shift whose initial- and final-state parts nearly cancel can be off by a larger one. A member with unlike atoms of an element gives the sort that its note names. Unless the quantity names an element, that atom can be of another element from one member to the next, as the one that binds comes first. Outside metals each face has its own zero, its vacuum level, so a change of binding energy between faces includes that of their potentials, and spectra wouldn't show it as it stands. Members can differ in their site and coverage, and their own records have the known errors."], "members": [{"member": "bare Mo(110)", "note": "2p3/2 of Si in C8H21N2Si, bonded to H and 2 N, and to 4 Mo of the surface; its sort is unchecked against measurements", "r²SCAN": 100.2, "RPBE": 100.21, "PBEsol": 100.24}, {"member": "bare Ru(0001)", "note": "2p3/2 of Si in C8H21N2Si, bonded to 2 N and H, and to 2 Ru of the surface; its sort is unchecked against measurements", "r²SCAN": 100.18, "RPBE": 100.19, "PBEsol": 100.2}, {"member": "bare Ir(111)", "note": "2p3/2 of Si in C8H20N2Si, bonded to 2 N, and to 2 Ir of the surface; its sort is unchecked against measurements", "r²SCAN": 99.91, "RPBE": 99.94, "PBEsol": 99.98}], "agreement": {"margin": 0.1, "all methods": {"on_each_member's_sign": {"agree": 3, "disagree": 0}, "on_each_pair's_order": {"agree": 2, "disagree": 0, "too_close_to_tell": 1}}, "RPBE against r²SCAN": {"on_each_member's_sign": {"agree": 3, "disagree": 0}, "on_each_pair's_order": {"agree": 2, "disagree": 0, "too_close_to_tell": 1}, "mean_difference": 0.0167, "mean_absolute_difference_as_percent_of_the_mean_size": 0.0, "mean_absolute_difference_in_changes_between_members_as_percent_of_their_mean_size": 6.9}, "PBEsol against r²SCAN": {"on_each_member's_sign": {"agree": 3, "disagree": 0}, "on_each_pair's_order": {"agree": 2, "disagree": 0, "too_close_to_tell": 1}, "mean_difference": 0.0433, "mean_absolute_difference_as_percent_of_the_mean_size": 0.0, "mean_absolute_difference_in_changes_between_members_as_percent_of_their_mean_size": 17.2}}}, {"quantity": "shift from free SiH2(NHtBu)2's Si bonded to 2 H and 2 N, in eV", "methods_and_checks": ["Plane-wave PAW DFT in VASP 6.6.1, as the difference of total energies with and without a core hole, corrected on a surface for the hole's periodic images. Each functional takes the same structure, which r²SCAN+rVV10 in our DFT code relaxed, mostly from a learned potential's proposal. Each element's binding energies are tied to one measured line, so the functionals' agreement on their size shows little, and it's their changes between members that test them. The runs have a frozen core, and on our test molecules r²SCAN's 2p shifts of Al, Si, P and S were on average 6 to 7% larger than all-electron PySCF's, by up to 0.6 eV, and some metals' were off by as large a share or more. A small shift whose initial- and final-state parts nearly cancel can be off by a larger one. A member with unlike atoms of an element gives the sort that its note names. Unless the quantity names an element, that atom can be of another element from one member to the next, as the one that binds comes first. Outside metals each face has its own zero, its vacuum level, so a change of binding energy between faces includes that of their potentials, and spectra wouldn't show it as it stands. Members can differ in their site and coverage, and their own records have the known errors."], "members": [{"member": "bare Mo(110)", "note": "2p3/2 of Si in C8H21N2Si, bonded to H and 2 N, and to 4 Mo of the surface; counted from free SiH2(NHtBu)2's Si bonded to 2 H and 2 N; its sort is unchecked against measurements", "r²SCAN": -1.44, "RPBE": -1.51, "PBEsol": -1.23}, {"member": "bare Ru(0001)", "note": "2p3/2 of Si in C8H21N2Si, bonded to 2 N and H, and to 2 Ru of the surface; counted from free SiH2(NHtBu)2's Si bonded to 2 H and 2 N; its sort is unchecked against measurements", "r²SCAN": -1.05, "RPBE": -1.11, "PBEsol": -0.84}, {"member": "bare Ir(111)", "note": "2p3/2 of Si in C8H20N2Si, bonded to 2 N, and to 2 Ir of the surface; counted from free SiH2(NHtBu)2's Si bonded to 2 H and 2 N; its sort is unchecked against measurements", "r²SCAN": -0.8, "RPBE": -0.88, "PBEsol": -0.58}], "agreement": {"margin": 0.1, "all methods": {"on_each_member's_sign": {"agree": 3, "disagree": 0}, "on_each_pair's_order": {"agree": 3, "disagree": 0}}, "RPBE against r²SCAN": {"on_each_member's_sign": {"agree": 3, "disagree": 0}, "on_each_pair's_order": {"agree": 3, "disagree": 0}, "mean_difference": -0.07, "mean_absolute_difference_as_percent_of_the_mean_size": 6.4, "mean_absolute_difference_in_changes_between_members_as_percent_of_their_mean_size": 3.1}, "PBEsol against r²SCAN": {"on_each_member's_sign": {"agree": 3, "disagree": 0}, "on_each_pair's_order": {"agree": 3, "disagree": 0}, "mean_difference": 0.213, "mean_absolute_difference_as_percent_of_the_mean_size": 19.5, "mean_absolute_difference_in_changes_between_members_as_percent_of_their_mean_size": 1.6}}}, {"quantity": "N 1s binding energy from the Fermi level, in eV", "methods_and_checks": ["Plane-wave PAW DFT in VASP 6.6.1, as the difference of total energies with and without a core hole, corrected on a surface for the hole's periodic images. Each functional takes the same structure, which r²SCAN+rVV10 in our DFT code relaxed, mostly from a learned potential's proposal. Each element's binding energies are tied to one measured line, so the functionals' agreement on their size shows little, and it's their changes between members that test them. The runs have a frozen core, and on our test molecules r²SCAN's 2p shifts of Al, Si, P and S were on average 6 to 7% larger than all-electron PySCF's, by up to 0.6 eV, and some metals' were off by as large a share or more. A small shift whose initial- and final-state parts nearly cancel can be off by a larger one. A member with unlike atoms of an element gives the sort that its note names. Unless the quantity names an element, that atom can be of another element from one member to the next, as the one that binds comes first. Outside metals each face has its own zero, its vacuum level, so a change of binding energy between faces includes that of their potentials, and spectra wouldn't show it as it stands. Members can differ in their site and coverage, and their own records have the known errors."], "members": [{"member": "bare Mo(110)", "note": "1s of N in C8H21N2Si, bonded to H, C and Si, and to Mo of the surface; its sort is unchecked against measurements", "r²SCAN": 398.6, "RPBE": 398.61, "PBEsol": 398.7}, {"member": "bare Ru(0001)", "note": "1s of N in C8H21N2Si, bonded to H, C and Si, and to Ru of the surface; its sort is unchecked against measurements", "r²SCAN": 398.48, "RPBE": 398.51, "PBEsol": 398.58}, {"member": "bare Ir(111)", "note": "1s of N in C8H20N2Si, bonded to H, C and Si, and to Ir of the surface; its sort is unchecked against measurements", "r²SCAN": 398.37, "RPBE": 398.43, "PBEsol": 398.52}], "agreement": {"margin": 0.1, "all methods": {"on_each_member's_sign": {"agree": 3, "disagree": 0}, "on_each_pair's_order": {"agree": 1, "disagree": 0, "too_close_to_tell": 2}}, "RPBE against r²SCAN": {"on_each_member's_sign": {"agree": 3, "disagree": 0}, "on_each_pair's_order": {"agree": 1, "disagree": 0, "too_close_to_tell": 2}, "mean_difference": 0.0333, "mean_absolute_difference_as_percent_of_the_mean_size": 0.0, "mean_absolute_difference_in_changes_between_members_as_percent_of_their_mean_size": 21.7}, "PBEsol against r²SCAN": {"on_each_member's_sign": {"agree": 3, "disagree": 0}, "on_each_pair's_order": {"agree": 2, "disagree": 0, "too_close_to_tell": 1}, "mean_difference": 0.117, "mean_absolute_difference_as_percent_of_the_mean_size": 0.0, "mean_absolute_difference_in_changes_between_members_as_percent_of_their_mean_size": 21.7}}}, {"quantity": "shift from free SiH2(NHtBu)2's N bonded to H, C and Si, in eV", "methods_and_checks": ["Plane-wave PAW DFT in VASP 6.6.1, as the difference of total energies with and without a core hole, corrected on a surface for the hole's periodic images. Each functional takes the same structure, which r²SCAN+rVV10 in our DFT code relaxed, mostly from a learned potential's proposal. Each element's binding energies are tied to one measured line, so the functionals' agreement on their size shows little, and it's their changes between members that test them. The runs have a frozen core, and on our test molecules r²SCAN's 2p shifts of Al, Si, P and S were on average 6 to 7% larger than all-electron PySCF's, by up to 0.6 eV, and some metals' were off by as large a share or more. A small shift whose initial- and final-state parts nearly cancel can be off by a larger one. A member with unlike atoms of an element gives the sort that its note names. Unless the quantity names an element, that atom can be of another element from one member to the next, as the one that binds comes first. Outside metals each face has its own zero, its vacuum level, so a change of binding energy between faces includes that of their potentials, and spectra wouldn't show it as it stands. Members can differ in their site and coverage, and their own records have the known errors."], "members": [{"member": "bare Mo(110)", "note": "1s of N in C8H21N2Si, bonded to H, C and Si, and to Mo of the surface; counted from free SiH2(NHtBu)2's N bonded to H, C and Si; its sort is unchecked against measurements", "r²SCAN": -0.32, "RPBE": -0.43, "PBEsol": -0.23}, {"member": "bare Ru(0001)", "note": "1s of N in C8H21N2Si, bonded to H, C and Si, and to Ru of the surface; counted from free SiH2(NHtBu)2's N bonded to H, C and Si; its sort is unchecked against measurements", "r²SCAN": -0.03, "RPBE": -0.11, "PBEsol": 0.09}, {"member": "bare Ir(111)", "note": "1s of N in C8H20N2Si, bonded to H, C and Si, and to Ir of the surface; counted from free SiH2(NHtBu)2's N bonded to H, C and Si; its sort is unchecked against measurements", "r²SCAN": 0.37, "RPBE": 0.3, "PBEsol": 0.5}], "agreement": {"margin": 0.1, "all methods": {"on_each_member's_sign": {"agree": 2, "disagree": 0, "too_close_to_tell": 1}, "on_each_pair's_order": {"agree": 3, "disagree": 0}}, "RPBE against r²SCAN": {"on_each_member's_sign": {"agree": 2, "disagree": 0, "too_close_to_tell": 1}, "on_each_pair's_order": {"agree": 3, "disagree": 0}, "mean_difference": -0.0867, "mean_absolute_difference_as_percent_of_the_mean_size": 36.1, "mean_absolute_difference_in_changes_between_members_as_percent_of_their_mean_size": 5.8}, "PBEsol against r²SCAN": {"on_each_member's_sign": {"agree": 2, "disagree": 0, "too_close_to_tell": 1}, "on_each_pair's_order": {"agree": 3, "disagree": 0}, "mean_difference": 0.113, "mean_absolute_difference_as_percent_of_the_mean_size": 47.2, "mean_absolute_difference_in_changes_between_members_as_percent_of_their_mean_size": 5.8}}}, {"quantity": "C 1s binding energy from the Fermi level, in eV", "methods_and_checks": ["Plane-wave PAW DFT in VASP 6.6.1, as the difference of total energies with and without a core hole, corrected on a surface for the hole's periodic images. Each functional takes the same structure, which r²SCAN+rVV10 in our DFT code relaxed, mostly from a learned potential's proposal. Each element's binding energies are tied to one measured line, so the functionals' agreement on their size shows little, and it's their changes between members that test them. The runs have a frozen core, and on our test molecules r²SCAN's 2p shifts of Al, Si, P and S were on average 6 to 7% larger than all-electron PySCF's, by up to 0.6 eV, and some metals' were off by as large a share or more. A small shift whose initial- and final-state parts nearly cancel can be off by a larger one. A member with unlike atoms of an element gives the sort that its note names. Unless the quantity names an element, that atom can be of another element from one member to the next, as the one that binds comes first. Outside metals each face has its own zero, its vacuum level, so a change of binding energy between faces includes that of their potentials, and spectra wouldn't show it as it stands. Members can differ in their site and coverage, and their own records have the known errors."], "members": [{"member": "bare Mo(110)", "note": "1s of C in C8H21N2Si, bonded to N and 3 C; its sort is unchecked against measurements", "r²SCAN": 286.33, "RPBE": 286.31, "PBEsol": 286.36}, {"member": "bare Ru(0001)", "note": "1s of C in C8H21N2Si, bonded to N and 3 C; the mean of 1 at 286.01 and 1 at 286.05 in r²SCAN; its own record has a doubt; its sort is unchecked against measurements", "r²SCAN": 286.03, "RPBE": 286.03, "PBEsol": 286.05}, {"member": "bare Ir(111)", "note": "1s of C in C8H20N2Si, bonded to N and 3 C; the mean of 1 at 285.70 and 1 at 285.72 in r²SCAN; its own record has a doubt; its sort is unchecked against measurements", "r²SCAN": 285.71, "RPBE": 285.75, "PBEsol": 285.78}], "agreement": {"margin": 0.1, "all methods": {"on_each_member's_sign": {"agree": 3, "disagree": 0}, "on_each_pair's_order": {"agree": 3, "disagree": 0}}, "RPBE against r²SCAN": {"on_each_member's_sign": {"agree": 3, "disagree": 0}, "on_each_pair's_order": {"agree": 3, "disagree": 0}, "mean_difference": 0.00667, "mean_absolute_difference_as_percent_of_the_mean_size": 0.0, "mean_absolute_difference_in_changes_between_members_as_percent_of_their_mean_size": 9.7}, "PBEsol against r²SCAN": {"on_each_member's_sign": {"agree": 3, "disagree": 0}, "on_each_pair's_order": {"agree": 3, "disagree": 0}, "mean_difference": 0.04, "mean_absolute_difference_as_percent_of_the_mean_size": 0.0, "mean_absolute_difference_in_changes_between_members_as_percent_of_their_mean_size": 8.1}}}, {"quantity": "shift from free SiH2(NHtBu)2's C bonded to N and 3 C, in eV", "methods_and_checks": ["Plane-wave PAW DFT in VASP 6.6.1, as the difference of total energies with and without a core hole, corrected on a surface for the hole's periodic images. Each functional takes the same structure, which r²SCAN+rVV10 in our DFT code relaxed, mostly from a learned potential's proposal. Each element's binding energies are tied to one measured line, so the functionals' agreement on their size shows little, and it's their changes between members that test them. The runs have a frozen core, and on our test molecules r²SCAN's 2p shifts of Al, Si, P and S were on average 6 to 7% larger than all-electron PySCF's, by up to 0.6 eV, and some metals' were off by as large a share or more. A small shift whose initial- and final-state parts nearly cancel can be off by a larger one. A member with unlike atoms of an element gives the sort that its note names. Unless the quantity names an element, that atom can be of another element from one member to the next, as the one that binds comes first. Outside metals each face has its own zero, its vacuum level, so a change of binding energy between faces includes that of their potentials, and spectra wouldn't show it as it stands. Members can differ in their site and coverage, and their own records have the known errors."], "members": [{"member": "bare Mo(110)", "note": "1s of C in C8H21N2Si, bonded to N and 3 C; counted from free SiH2(NHtBu)2's C bonded to N and 3 C; its sort is unchecked against measurements", "r²SCAN": -0.44, "RPBE": -0.57, "PBEsol": -0.41}, {"member": "bare Ru(0001)", "note": "1s of C in C8H21N2Si, bonded to N and 3 C; the mean of 1 at -0.35 and 1 at -0.31 in r²SCAN; counted from free SiH2(NHtBu)2's C bonded to N and 3 C; its own record has a doubt; its sort is unchecked against measurements", "r²SCAN": -0.33, "RPBE": -0.44, "PBEsol": -0.29}, {"member": "bare Ir(111)", "note": "1s of C in C8H20N2Si, bonded to N and 3 C; the mean of 1 at -0.14 and 1 at -0.12 in r²SCAN; counted from free SiH2(NHtBu)2's C bonded to N and 3 C; its own record has a doubt; its sort is unchecked against measurements", "r²SCAN": -0.13, "RPBE": -0.23, "PBEsol": -0.08}], "agreement": {"margin": 0.1, "all methods": {"on_each_member's_sign": {"agree": 2, "disagree": 0, "too_close_to_tell": 1}, "on_each_pair's_order": {"agree": 3, "disagree": 0}}, "RPBE against r²SCAN": {"on_each_member's_sign": {"agree": 3, "disagree": 0}, "on_each_pair's_order": {"agree": 3, "disagree": 0}, "mean_difference": -0.113, "mean_absolute_difference_as_percent_of_the_mean_size": 37.8, "mean_absolute_difference_in_changes_between_members_as_percent_of_their_mean_size": 9.7}, "PBEsol against r²SCAN": {"on_each_member's_sign": {"agree": 2, "disagree": 0, "too_close_to_tell": 1}, "on_each_pair's_order": {"agree": 3, "disagree": 0}, "mean_difference": 0.04, "mean_absolute_difference_as_percent_of_the_mean_size": 13.3, "mean_absolute_difference_in_changes_between_members_as_percent_of_their_mean_size": 6.5}}}, {"quantity": "shift from free SiH2(NHtBu)2's C bonded to 3 H and C, in eV", "methods_and_checks": ["Plane-wave PAW DFT in VASP 6.6.1, as the difference of total energies with and without a core hole, corrected on a surface for the hole's periodic images. Each functional takes the same structure, which r²SCAN+rVV10 in our DFT code relaxed, mostly from a learned potential's proposal. Each element's binding energies are tied to one measured line, so the functionals' agreement on their size shows little, and it's their changes between members that test them. The runs have a frozen core, and on our test molecules r²SCAN's 2p shifts of Al, Si, P and S were on average 6 to 7% larger than all-electron PySCF's, by up to 0.6 eV, and some metals' were off by as large a share or more. A small shift whose initial- and final-state parts nearly cancel can be off by a larger one. A member with unlike atoms of an element gives the sort that its note names. Unless the quantity names an element, that atom can be of another element from one member to the next, as the one that binds comes first. Outside metals each face has its own zero, its vacuum level, so a change of binding energy between faces includes that of their potentials, and spectra wouldn't show it as it stands. Members can differ in their site and coverage, and their own records have the known errors."], "members": [{"member": "bare Mo(110)", "note": "1s of C in C8H21N2Si, bonded to 3 H and C; counted from free SiH2(NHtBu)2's C bonded to 3 H and C; its sort is unchecked against measurements", "r²SCAN": -0.88, "RPBE": -1.01, "PBEsol": -0.85}, {"member": "bare Ru(0001)", "note": "1s of C in C8H21N2Si, bonded to 3 H and C; the mean of 3 at -0.43 and 3 at -0.67 in r²SCAN; counted from free SiH2(NHtBu)2's C bonded to 3 H and C; its own record has a doubt; its sort is unchecked against measurements", "r²SCAN": -0.55, "RPBE": -0.66, "PBEsol": -0.51}, {"member": "bare Ir(111)", "note": "1s of C in C8H20N2Si, bonded to 3 H and C; counted from free SiH2(NHtBu)2's C bonded to 3 H and C; its own record has a doubt; its sort is unchecked against measurements. With a hole in every cell the work function is under 2 eV, so the species probably draws too many electrons.", "r²SCAN": 0.09, "RPBE": 0.07, "PBEsol": 0.16}], "agreement": {"margin": 0.1, "all methods": {"on_each_member's_sign": {"agree": 2, "disagree": 0, "too_close_to_tell": 1}, "on_each_pair's_order": {"agree": 3, "disagree": 0}}, "RPBE against r²SCAN": {"on_each_member's_sign": {"agree": 2, "disagree": 0, "too_close_to_tell": 1}, "on_each_pair's_order": {"agree": 3, "disagree": 0}, "mean_difference": -0.0867, "mean_absolute_difference_as_percent_of_the_mean_size": 17.1, "mean_absolute_difference_in_changes_between_members_as_percent_of_their_mean_size": 11.3}, "PBEsol against r²SCAN": {"on_each_member's_sign": {"agree": 2, "disagree": 0, "too_close_to_tell": 1}, "on_each_pair's_order": {"agree": 3, "disagree": 0}, "mean_difference": 0.0467, "mean_absolute_difference_as_percent_of_the_mean_size": 9.2, "mean_absolute_difference_in_changes_between_members_as_percent_of_their_mean_size": 4.1}}}, {"quantity": "shift from the substrate's own line, of a surface atom that the species has changed, in eV", "methods_and_checks": ["Plane-wave PAW DFT in VASP 6.6.1, as the difference of total energies with and without a core hole, corrected on a surface for the hole's periodic images. Each functional takes the same structure, which r²SCAN+rVV10 in our DFT code relaxed, mostly from a learned potential's proposal. Each element's binding energies are tied to one measured line, so the functionals' agreement on their size shows little, and it's their changes between members that test them. The runs have a frozen core, and on our test molecules r²SCAN's 2p shifts of Al, Si, P and S were on average 6 to 7% larger than all-electron PySCF's, by up to 0.6 eV, and some metals' were off by as large a share or more. A small shift whose initial- and final-state parts nearly cancel can be off by a larger one. A member with unlike atoms of an element gives the sort that its note names. Unless the quantity names an element, that atom can be of another element from one member to the next, as the one that binds comes first. Outside metals each face has its own zero, its vacuum level, so a change of binding energy between faces includes that of their potentials, and spectra wouldn't show it as it stands. Members can differ in their site and coverage, and their own records have the known errors."], "members": [{"member": "bare Mo(110)", "note": "3d5/2 of surface Mo bonded to H and 10 Mo, and to Si of the species; its sort is unchecked against measurements", "r²SCAN": -0.38, "RPBE": -0.37, "PBEsol": -0.38}, {"member": "bare Ru(0001)", "note": "3d5/2 of surface Ru bonded to 9 Ru, and to N of the species; its sort is unchecked against measurements", "r²SCAN": -0.19, "RPBE": -0.18, "PBEsol": -0.16}, {"member": "bare Ir(111)", "note": "4f7/2 of surface Ir bonded to 9 Ir, and to N of the species; its sort is unchecked against measurements", "r²SCAN": -0.18, "RPBE": -0.18, "PBEsol": -0.18}], "agreement": {"margin": 0.1, "all methods": {"on_each_member's_sign": {"agree": 3, "disagree": 0}, "on_each_pair's_order": {"agree": 2, "disagree": 0, "too_close_to_tell": 1}}, "RPBE against r²SCAN": {"on_each_member's_sign": {"agree": 3, "disagree": 0}, "on_each_pair's_order": {"agree": 2, "disagree": 0, "too_close_to_tell": 1}, "mean_difference": 0.00667, "mean_absolute_difference_as_percent_of_the_mean_size": 2.7, "mean_absolute_difference_in_changes_between_members_as_percent_of_their_mean_size": 5.0}, "PBEsol against r²SCAN": {"on_each_member's_sign": {"agree": 3, "disagree": 0}, "on_each_pair's_order": {"agree": 2, "disagree": 0, "too_close_to_tell": 1}, "mean_difference": 0.01, "mean_absolute_difference_as_percent_of_the_mean_size": 4.0, "mean_absolute_difference_in_changes_between_members_as_percent_of_their_mean_size": 15.0}}}]}